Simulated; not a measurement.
{"property": "migration barrier, by several methods", "host": "Ga2O3", "host_structure": "β-phase", "defect": "interstitial Zn", "charge": 2, "unpaired_electrons": 0, "definition": "The highest point of the lowest path that was found on which the guest can travel without end in at least one direction, counted from the defect's lowest form (a form is a relaxed local minimum), at a fixed charge and spin. As for diffusion in equilibrium, the path needn't pass through that form, though a guest that starts there has to get out of it first. The guest may take a host atom's site while that atom stays beside it (within 3.3 Å for the lowest form, unless the path has a lower one, and about 4.5 Å on the way, or 0.3 Å more in the larger cell). It leaves out the energy to form the defect, and any trapping at others. That path is r²SCAN's, for travel along [0 1 0]. A rough first look in r²SCAN tried the charges +2 and 0. This one was taken as the lowest of those over part of the gap. It needn't be the stable one at a given Fermi level.", "in_every_method": "The structures are r²SCAN's, in fixed supercells on the host's r²SCAN lattice, and the other methods' values are at those. A method shares the doubts of those that it builds on. There is no zero-point, thermal or spin–orbit term, and the two functionals have no added dispersion term. The values are for supercells with no spin polarisation, and a state with opposite moments on two parts of the defect can be lower. A charged cell has a uniform background, and no correction, which would nearly cancel in a barrier.", "check_against_measurements": "The only measured barriers of interstitials in oxides were of H, Li and He in TiO₂, SnO₂ and In₂O₃. The methods agreed far better with each other than with those. The search can miss a lower form or path, which no later method would mend, and a measured barrier can include trapping or be along a harder direction.", "methods": [{"method": "r²SCAN", "program": "dft", "how": "Plane-wave PAW DFT, on the host's r²SCAN lattice, with the supercell fixed and all atoms free. Forms were relaxed from many starts and joined by climbing-image elastic bands, in r²SCAN at 420 eV, in 90 sites with one mean-value k-point. The search then went on from its low forms and hops in 240 sites with one mean-value k-point. In all it took 126 relaxations and 91 bands in r²SCAN. r²SCAN's barrier is from single points on the deciding structures, at 520 eV with 2×2×2 k-points. Those runs were made earlier, and aren't among the times below.", "known_error": "It missed 5 measured barriers in oxides by 0.42 eV on average (at worst 1.16 too low).", "barrier_eV": 0.55}, {"method": "HSE06", "program": "dft", "how": "r²SCAN's value, plus the change from r²SCAN to HSE06 in self-consistent single points, in 90 sites at 520 eV with one mean-value k-point.", "known_error": "It missed 5 measured barriers in oxides by 0.44 eV on average (at worst 1.17 too low).", "barrier_eV": 0.66}, {"method": "RPA+ on r²SCAN's orbitals", "program": "dft", "how": "r²SCAN's value, plus the change from r²SCAN to exact exchange with random-phase correlation and a local short-range correction, evaluated once on r²SCAN's orbitals. That is for the whole cell of 90 sites at 500 eV, without the cores' correlation, at the one k-point (½, ½, 0).", "known_error": "It missed 5 measured barriers in oxides by 0.47 eV on average (at worst 1.16 too low). Another k-point moved its change by up to 0.24 eV in a test with a small gap, and by 0.03 or less in four others.", "barrier_eV": 0.62, "each_run_with_its_scf": ["24.8 minutes on 32 vCPUs, with 22 GiB", "23.4 minutes on 32 vCPUs, with 22 GiB"]}, {"method": "RPA+ on HSE06's orbitals", "program": "dft", "how": "HSE06's value, plus the change from HSE06 to exact exchange with random-phase correlation and a local short-range correction, evaluated once on HSE06's orbitals. That is for the whole cell of 90 sites at 500 eV, without the cores' correlation, at the one k-point (½, ½, 0).", "known_error": "It missed 5 measured barriers in oxides by 0.47 eV on average (at worst 1.16 too low). Other k-points moved its change by up to 0.05 eV in five hops in Si and Ge.", "barrier_eV": 0.64, "each_run_with_its_scf": ["27.8 minutes on 32 vCPUs, with 32 GiB", "33.3 minutes on 32 vCPUs, with 32 GiB"]}, {"method": "CCSD(T) embedded in RPA+", "program": "dft", "how": "The value in RPA+ on HSE06's orbitals, plus the change when coupled cluster with singles, doubles and perturbative triples replaces it for 76 electrons on and around 1 Zn, 1 Ga and 7 O, in the same cell and at the same k-point. It keeps about 8 to 11 virtual natural orbitals for each occupied one, with an MP2 correction for more. The rest of the crystal stays in RPA+.", "known_error": "It missed 5 measured barriers in oxides by 0.46 eV on average (at worst 1.13 too low). A larger region or more virtual orbitals moved it by up to 0.03 eV in five simple closed-shell hops.", "barrier_eV": 0.68, "each_run_with_its_scf_and_rpa": ["87.1 minutes on 32 vCPUs, with 39 GiB", "87.9 minutes on 32 vCPUs, with 39 GiB"]}], "warnings_in_those_runs": {"correlation_precision": "With these settings, the correlated method runs partly below double precision."}, "structures": {"about": "r²SCAN's places in the smaller cell, in Å, of the atoms near the change, at the minimum and then at the saddle, where like atoms are paired by nearness. The saddle needn't lie beside the minimum, so the arrows needn't show a single hop, and an atom's periodic image may be nearer to the guest than the place that is shown. A star marks CCSD(T)'s region.", "unit_cell_ang": [[12.255, 0.0, 0.0], [0.0, 3.039, 0.0], [-1.386, 0.0, 5.64]], "supercell_ang": [[0.0, -9.117, 0.0], [7.513, -4.558, -5.64], [10.869, 0.0, 5.64]], "atoms": ["Zn* 0.00 0.00 0.00 → 0.12 -0.76 0.70", "Ga* -2.65 0.00 0.16 → -1.85 0.07 -0.69", "O* -2.60 1.54 -0.80 → -2.64 1.65 -0.78", "O* 1.35 -1.46 0.11 → 1.62 -1.58 0.19", "O* -1.24 0.00 1.36 → -1.38 0.06 1.22", "O* -2.60 -1.54 -0.80 → -2.63 -1.55 -0.78", "O* -0.02 0.00 -1.88 → -0.24 -0.07 -1.66", "O* -4.60 0.00 0.13 → -4.80 0.02 0.08", "O* 1.35 1.46 0.11 → 1.33 1.39 0.11", "Ga 1.98 0.00 -1.46 → 1.85 0.03 -1.21", "O -3.34 -1.45 2.06 → -3.43 -1.51 2.16", "O -3.34 1.45 2.06 → -3.37 1.55 2.16", "O 0.45 -1.50 3.15 → 0.49 -1.45 3.07", "O -1.12 -3.00 1.32 → -1.09 -2.91 1.30", "Ga 1.85 -1.53 1.91 → 2.09 -1.59 2.10", "Ga -4.51 0.00 2.01 → -4.37 0.04 1.85", "Ga -1.44 -1.56 2.60 → -1.60 -1.54 2.62", "Ga -4.50 -1.60 -1.19 → -4.52 -1.53 -1.08", "Ga -4.50 1.60 -1.19 → -4.53 1.58 -1.06", "O -4.29 0.00 -2.48 → -4.27 0.00 -2.47", "Ga -1.56 3.02 -0.46 → -1.54 3.08 -0.45", "Ga 1.85 1.53 1.91 → 1.84 1.51 1.89", "Ga -1.56 -3.02 -0.46 → -1.60 -3.03 -0.48", "Ga -1.44 1.57 2.60 → -1.48 1.59 2.50", "O -1.94 1.53 -3.51 → -1.97 1.51 -3.48", "O -1.94 -1.53 -3.51 → -1.96 -1.52 -3.49", "O 2.81 0.00 2.17 → 2.88 0.03 2.18"]}, "run_times": ["r²SCAN single point, in the DFT code, 2 runs (91 atoms): 9 to 11 s each on 16 vCPUs (AMD EPYC).", "HSE06 single point, in the DFT code, 2 runs (91 atoms): 41 to 43 s each on 16 vCPUs (AMD EPYC).", "RPA+ single point on r²SCAN's orbitals, in the DFT code, 2 runs (91 atoms): 1,403 to 1,490 s each on 32 vCPUs (AMD EPYC).", "RPA+ single point on HSE06's orbitals, in the DFT code, 2 runs (91 atoms): 1,671 to 2,001 s each on 32 vCPUs (AMD EPYC).", "CCSD(T) within RPA+ single point on HSE06's orbitals, in the DFT code, 2 runs (91 atoms): 5,229 to 5,275 s each on 32 vCPUs (AMD EPYC)."]}